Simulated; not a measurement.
{"material": "amorphous MgO on AlGaAs₂", "family": "amorphous insulators on silicon, germanium and other cubic channels", "design": {"channel": "AlGaAs2", "host": "Mg", "guest": null, "share": 0.1, "nitrogen": 0}, "what": "one periodic stack of amorphous MgO and AlGaAs₂(001), with two interfaces", "formula": "Al24Ga24Mg83As40O95", "method": "A stack is periodic, with two abrupt interfaces on AlGaAs₂(001), and has no native oxide, interlayer, hydrogen or fixed charge. Both of the channel's faces end in Al and Ga. The insulator has just enough extra anions to take the electrons of the faces' cut bonds. The channel is an unstrained, ordered cell of eight atoms, and not a random alloy. The insulator was melted and quenched between the faces by the learned potential PET-MAD, with every mass set to 25 u, under restraints that keep the channel whole, its back bonds free of anions, the anions apart and the film unpolarised. Then r²SCAN relaxed it for up to about eight steps at one k-point, with the channel's inner planes held, and lined up the two sides by the potentials at their atoms. The insulator's edges are medians over 6 cells of the glass alone, which PET-MAD quenched and r²SCAN relaxed. They are from PBE0 with 1/ε∞ of exact exchange, in one snapshot of PET-MAD's zero-point and 300 K vibrations. The channel's edges are HSE06's at r²SCAN's lattice, with the valence edge raised as spin–orbit coupling raises r²SCAN's. The code is our DFT code, but for the channel's lattice and spin–orbit shift and the glass's ε∞, which are VASP's.", "check_against_measurements": {"summary": "This method failed its check, against internal photoemission from one group on 12 channels and photoemission from seven groups on silicon. Between channels, a change in the insulator's conduction edge over the channel's valence edge was 0.68 eV off (root mean square), where 0.5 was allowed and predicting no change gives 0.70. A change of insulator was 0.69 eV off for electrons, against 0.64, and 0.87 for holes, against 0.92. Without silica, both were about twice as far off as predicting no change. Against internal photoemission, the conduction edges of insulators other than silica lay 0.5 eV too low on silicon, on average, and 0.5 eV too high on germanium. Barriers for holes were 0.7 eV too high on average, and Al₂O₃'s and HfO₂'s on silicon 0.9 to 2.3 eV too high. Nine of the alloy channels weren't compared, SiGe among them. The channel's gap, which the barrier for electrons subtracts, is unchecked, as are the density, the permittivity and the bonds.", "properties": {}}, "caveats": ["The potential feels no long-range field, and it sets where the ions near the interface end up, and so the interface's dipole. Melting eight pairs again in r²SCAN moved their mean barriers by up to 0.7 eV, and the standard errors leave that out.", "A stack has a gap if r²SCAN gives it over 0.3 eV at its one k-point. The others are averaged in, and the mean is unsound if they are the majority.", "By our own rule, a cell is partly crystallised if its cations' strongest Bragg peak is over half a perfect crystal's. Glassy ones have 0.15 to 0.4 of it, and some lie between.", "The hybrid's gaps of these glasses can miss those of real films by about 2 eV either way. Silica's is 9.9 eV against a measured 8.9 (Afanas'ev and Stesmans, 2000)."], "this_stack": {"electron_barrier_ev": 0.877, "hole_barrier_ev": 3.048, "r2scan_gap_at_one_k_point_ev": 2.117}, "mean_of_all_stacks": {"electron_barrier_ev": 0.803, "hole_barrier_ev": 3.122, "percent_with_a_gap": 100.0}, "partly_crystallised": false, "strongest_bragg_peak_of_the_cations": 0.215, "mean_atom_of_the_channel_faces": {"bonds_to_insulator_anions": 2.0, "bonds_to_insulator_cations": 0.25, "bonds_along_the_face": 0.0, "share_with_under_four_bonds": 0.0}, "largest_force_left_ev_angstrom": 0.059, "quench_ps": 14.4, "structure_from_learned_potential": {"lattice_angstrom": [[11.347, 0.0, 0.0], [0.0, 11.347, 0.0], [0.0, 0.0, 32.347]], "sites_fractional": [["Al", 0.9709, 0.012, 0.4369], ["Ga", 0.2816, 0.274, 0.4458], ["Al", 0.9847, 0.484, 0.4398], ["Ga", 0.2933, 0.78, 0.4417], ["Al", 0.4889, 0.9895, 0.4451], ["Ga", 0.7736, 0.2791, 0.4356], ["Al", 0.4952, 0.4796, 0.4368], ["Ga", 0.7804, 0.7934, 0.4355], ["As", 0.1322, 0.3751, 0.3994], ["As", 0.373, 0.1226, 0.3992], ["As", 0.1247, 0.8793, 0.4016], ["As", 0.3779, 0.6249, 0.3971], ["As", 0.6279, 0.3754, 0.3909], ["As", 0.8746, 0.1404, 0.3898], ["As", 0.6258, 0.8877, 0.3952], ["As", 0.8842, 0.6349, 0.395], ["Al", 0.0105, 0.2583, 0.3503], ["Ga", 0.2487, 0.0022, 0.353], ["Al", 0.0092, 0.7556, 0.3515], ["Ga", 0.2492, 0.5029, 0.3523], ["Al", 0.4978, 0.2449, 0.3516], ["Ga", 0.7503, 0.005, 0.3497], ["Al", 0.5039, 0.7524, 0.3522], ["Ga", 0.7547, 0.5068, 0.3503], ["As", 0.1246, 0.125, 0.307], ["As", 0.3754, 0.375, 0.307], ["As", 0.1246, 0.625, 0.307], ["As", 0.3754, 0.875, 0.307], ["As", 0.6246, 0.125, 0.307], ["As", 0.8754, 0.375, 0.307], ["As", 0.6246, 0.625, 0.307], ["As", 0.8754, 0.875, 0.307], ["Al", 0.0, 0.0, 0.2631], ["Ga", 0.25, 0.25, 0.2631], ["Al", 0.0, 0.5, 0.2631], ["Ga", 0.25, 0.75, 0.2631], ["Al", 0.5, 0.0, 0.2631], ["Ga", 0.75, 0.25, 0.2631], ["Al", 0.5, 0.5, 0.2631], ["Ga", 0.75, 0.75, 0.2631], ["As", 0.1246, 0.375, 0.2192], ["As", 0.3754, 0.125, 0.2192], ["As", 0.1246, 0.875, 0.2192], ["As", 0.3754, 0.625, 0.2192], ["As", 0.6246, 0.375, 0.2192], ["As", 0.8754, 0.125, 0.2192], ["As", 0.6246, 0.875, 0.2192], ["As", 0.8754, 0.625, 0.2192], ["Al", 0.0, 0.25, 0.1754], ["Ga", 0.25, 0.0, 0.1754], ["Al", 0.0, 0.75, 0.1754], ["Ga", 0.25, 0.5, 0.1754], ["Al", 0.5, 0.25, 0.1754], ["Ga", 0.75, 0.0, 0.1754], ["Al", 0.5, 0.75, 0.1754], ["Ga", 0.75, 0.5, 0.1754], ["As", 0.1246, 0.125, 0.1315], ["As", 0.3754, 0.375, 0.1315], ["As", 0.1246, 0.625, 0.1315], ["As", 0.3754, 0.875, 0.1315], ["As", 0.6246, 0.125, 0.1315], ["As", 0.8754, 0.375, 0.1315], ["As", 0.6246, 0.625, 0.1315], ["As", 0.8754, 0.875, 0.1315], ["Al", 0.9954, 0.0045, 0.0846], ["Ga", 0.2457, 0.2541, 0.0862], ["Al", 0.0032, 0.4992, 0.0865], ["Ga", 0.2426, 0.7565, 0.088], ["Al", 0.4979, 0.0026, 0.0892], ["Ga", 0.7509, 0.2497, 0.0854], ["Al", 0.5001, 0.4997, 0.0887], ["Ga", 0.7512, 0.7501, 0.0872], ["As", 0.1345, 0.3871, 0.0391], ["As", 0.3711, 0.1217, 0.0449], ["As", 0.1145, 0.8742, 0.0397], ["As", 0.3778, 0.633, 0.0488], ["As", 0.6122, 0.3719, 0.0426], ["As", 0.8831, 0.1366, 0.0365], ["As", 0.6288, 0.8867, 0.0453], ["As", 0.8714, 0.6201, 0.0425], ["Al", 0.9898, 0.2951, 0.9911], ["Ga", 0.2683, 0.9808, 0.0004], ["Al", 0.0122, 0.7213, 0.9967], ["Ga", 0.2505, 0.5452, 0.9971], ["Al", 0.4962, 0.2329, 0.9975], ["Ga", 0.7195, 0.0352, 0.9999], ["Al", 0.4842, 0.7754, 0.0073], ["Ga", 0.7616, 0.4707, 0.0016], ["O", 0.413, 0.2669, 0.74], ["Mg", 0.7946, 0.4145, 0.913], ["Mg", 0.8278, 0.5705, 0.5847], ["O", 0.8417, 0.4741, 0.6369], ["Mg", 0.5207, 0.0764, 0.7368], ["O", 0.2835, 0.243, 0.8821], ["Mg", 0.5205, 0.8026, 0.6853], ["Mg", 0.0906, 0.0111, 0.6095], ["Mg", 0.8248, 0.0265, 0.6976], ["O", 0.2295, 0.4228, 0.7865], ["O", 0.9749, 0.8038, 0.5271], ["Mg", 0.2776, 0.9933, 0.7992], ["Mg", 0.7568, 0.5434, 0.4809], ["Mg", 0.5208, 0.9902, 0.5404], ["O", 0.5339, 0.0829, 0.4852], ["O", 0.5229, 0.8532, 0.6267], ["O", 0.2259, 0.7549, 0.5811], ["O", 0.7582, 0.9858, 0.6431], ["Mg", 0.4481, 0.2819, 0.8985], ["Mg", 0.0484, 0.3869, 0.902], ["Mg", 0.1834, 0.5621, 0.8197], ["O", 0.332, 0.632, 0.8413], ["Mg", 0.8194, 0.3224, 0.5306], ["O", 0.1683, 0.2406, 0.6933], ["O", 0.7533, 0.4774, 0.8504], ["O", 0.8275, 0.0112, 0.5474], ["Mg", 0.2762, 0.8109, 0.7387], ["Mg", 0.3811, 0.0139, 0.9024], ["Mg", 0.9353, 0.4928, 0.7626], ["O", 0.0129, 0.164, 0.6197], ["Mg", 0.7565, 0.0365, 0.7862], ["Mg", 0.9577, 0.326, 0.6031], ["O", 0.818, 0.6292, 0.7532], ["O", 0.3303, 0.2751, 0.6001], ["O", 0.3431, 0.8165, 0.6797], ["Mg", 0.5797, 0.4555, 0.8425], ["O", 0.095, 0.7842, 0.7284], ["Mg", 0.2064, 0.333, 0.8361], ["O", 0.7488, 0.7128, 0.4838], ["Mg", 0.0085, 0.1726, 0.6814], ["O", 0.3623, 0.436, 0.6824], ["O", 0.2512, 0.5001, 0.5533], ["O", 0.8225, 0.9202, 0.7473], ["Mg", 0.8894, 0.5987, 0.8433], ["O", 0.8753, 0.7773, 0.8311], ["O", 0.4718, 0.0936, 0.6766], ["Mg", 0.7257, 0.0403, 0.4982], ["O", 0.3545, 0.8282, 0.7939], ["O", 0.44, 0.8509, 0.8962], ["Mg", 0.7059, 0.7923, 0.7445], ["Mg", 0.7772, 0.287, 0.7362], ["O", 0.7795, 0.2618, 0.5923], ["Mg", 0.2432, 0.2205, 0.9434], ["O", 0.1046, 0.3966, 0.6271], ["O", 0.2497, 0.0371, 0.6311], ["Mg", 0.8131, 0.6493, 0.9307], ["O", 0.2383, 0.2583, 0.5004], ["O", 0.1721, 0.6004, 0.6625], ["Mg", 0.5648, 0.5075, 0.6758], ["Mg", 0.1746, 0.554, 0.6046], ["Mg", 0.4476, 0.2669, 0.6808], ["Mg", 0.667, 0.1355, 0.9222], ["Mg", 0.1707, 0.1293, 0.8583], ["O", 0.0416, 0.2582, 0.8602], ["Mg", 0.9522, 0.9364, 0.8354], ["O", 0.6183, 0.1547, 0.9801], ["O", 0.8818, 0.1001, 0.8225], ["O", 0.5953, 0.281, 0.8319], ["O", 0.9418, 0.7595, 0.9501], ["Mg", 0.7708, 0.3046, 0.834], ["O", 0.3424, 0.572, 0.9487], ["O", 0.25, 0.9807, 0.8619], ["O", 0.733, 0.7709, 0.899], ["O", 0.1206, 0.0253, 0.5498], ["O", 0.011, 0.5856, 0.5827], ["O", 0.4916, 0.662, 0.5424], ["Mg", 0.166, 0.4138, 0.6843], ["Mg", 0.0735, 0.4742, 0.5354], ["O", 0.0788, 0.906, 0.7994], ["Mg", 0.9761, 0.9753, 0.5225], ["Mg", 0.9697, 0.76, 0.779], ["Mg", 0.8353, 0.094, 0.6007], ["O", 0.7846, 0.2452, 0.8948], ["O", 0.7027, 0.5239, 0.9496], ["Mg", 0.3722, 0.1035, 0.5943], ["Mg", 0.3296, 0.3461, 0.5415], ["O", 0.3697, 0.8603, 0.9858], ["Mg", 0.0105, 0.8308, 0.6775], ["Mg", 0.567, 0.7461, 0.494], ["Mg", 0.5272, 0.5478, 0.9437], ["Mg", 0.0855, 0.6379, 0.9166], ["O", 0.4681, 0.5926, 0.6314], ["Mg", 0.2528, 0.193, 0.746], ["Mg", 0.0468, 0.7564, 0.5796], ["O", 0.9367, 0.5396, 0.9019], ["O", 0.4436, 0.0595, 0.7928], ["O", 0.536, 0.7156, 0.9611], ["Mg", 0.3298, 0.5275, 0.8894], ["Mg", 0.4126, 0.4256, 0.6205], ["O", 0.9928, 0.3219, 0.542], ["Mg", 0.5161, 0.8938, 0.7909], ["O", 0.9821, 0.986, 0.8942], ["Mg", 0.5456, 0.2973, 0.7754], ["Mg", 0.3504, 0.7527, 0.9378], ["O", 0.857, 0.4096, 0.4576], ["Mg", 0.7483, 0.3363, 0.6538], ["O", 0.6499, 0.9603, 0.8256], ["O", 0.423, 0.3578, 0.4593], ["Mg", 0.572, 0.5081, 0.5327], ["O", 0.1686, 0.1695, 0.7985], ["O", 0.4283, 0.855, 0.4624], ["O", 0.5091, 0.3503, 0.5433], ["Mg", 0.993, 0.5527, 0.6527], ["Mg", 0.5665, 0.7124, 0.5958], ["O", 0.6011, 0.7243, 0.7936], ["Mg", 0.5867, 0.0121, 0.636], ["O", 0.8707, 0.3775, 0.9728], ["O", 0.5476, 0.1048, 0.5859], ["O", 0.5159, 0.1198, 0.8943], ["O", 0.9934, 0.8733, 0.6182], ["Mg", 0.3371, 0.6292, 0.6757], ["O", 0.8396, 0.2109, 0.6877], ["Mg", 0.6013, 0.2658, 0.5875], ["Mg", 0.5954, 0.8417, 0.9239], ["Mg", 0.706, 0.7986, 0.8393], ["Mg", 0.1831, 0.2343, 0.63], ["Mg", 0.6529, 0.5702, 0.76], ["Mg", 0.8566, 0.8858, 0.9209], ["O", 0.1983, 0.7656, 0.9048], ["Mg", 0.1335, 0.6187, 0.7256], ["O", 0.8791, 0.334, 0.7824], ["Mg", 0.2317, 0.8976, 0.5363], ["Mg", 0.361, 0.4467, 0.7488], ["Mg", 0.3171, 0.6589, 0.5397], ["O", 0.6371, 0.8919, 0.5161], ["O", 0.1684, 0.483, 0.8759], ["O", 0.0192, 0.0895, 0.4783], ["Mg", 0.0603, 0.7192, 0.4864], ["O", 0.7267, 0.979, 0.9441], ["O", 0.5661, 0.3496, 0.6412], ["O", 0.0416, 0.5532, 0.483], ["O", 0.9994, 0.0062, 0.6945], ["O", 0.4869, 0.4536, 0.8924], ["O", 0.7234, 0.2271, 0.4885], ["O", 0.8939, 0.7055, 0.6656], ["O", 0.116, 0.6207, 0.9773], ["O", 0.5152, 0.482, 0.7825], ["O", 0.0251, 0.4901, 0.7116], ["Mg", 0.094, 0.1843, 0.5199], ["O", 0.0253, 0.5987, 0.7997], ["Mg", 0.5537, 0.107, 0.8358], ["O", 0.4033, 0.2799, 0.9585], ["O", 0.8544, 0.9276, 0.4587], ["Mg", 0.7889, 0.8192, 0.5335], ["Mg", 0.9975, 0.2181, 0.8021], ["Mg", 0.9207, 0.1475, 0.8826], ["O", 0.5811, 0.5493, 0.4735], ["Mg", 0.3224, 0.9998, 0.683], ["O", 0.3126, 0.6282, 0.7395], ["O", 0.0774, 0.2723, 0.9476], ["Mg", 0.1421, 0.9271, 0.9093], ["O", 0.25, 0.0048, 0.7368], ["Mg", 0.081, 0.9608, 0.7441], ["Mg", 0.7922, 0.5904, 0.6929], ["O", 0.3705, 0.9532, 0.5619], ["O", 0.5682, 0.9056, 0.731], ["Mg", 0.3434, 0.855, 0.6143], ["Mg", 0.543, 0.255, 0.4913], ["Mg", 0.8221, 0.826, 0.6269], ["O", 0.2425, 0.0396, 0.9459], ["O", 0.7476, 0.4841, 0.5384], ["O", 0.6966, 0.4306, 0.7115], ["Mg", 0.3091, 0.8028, 0.8551], ["O", 0.6638, 0.1684, 0.7565], ["O", 0.623, 0.662, 0.7019], ["Mg", 0.4266, 0.6596, 0.792], ["O", 0.2283, 0.7562, 0.4948], ["O", 0.7444, 0.7252, 0.5853]]}, "structure_after_r2scan": {"lattice_angstrom": [[11.347, 0.0, 0.0], [0.0, 11.347, 0.0], [0.0, 0.0, 32.347]], "sites_fractional": [["Al", 0.9698, 0.0043, 0.4364], ["Ga", 0.2814, 0.2676, 0.4456], ["Al", 0.9841, 0.4757, 0.439], ["Ga", 0.2906, 0.7732, 0.4417], ["Al", 0.4876, 0.9811, 0.4454], ["Ga", 0.7722, 0.2707, 0.4354], ["Al", 0.4938, 0.4733, 0.4367], ["Ga", 0.7804, 0.7841, 0.4359], ["As", 0.133, 0.3693, 0.3988], ["As", 0.374, 0.1179, 0.3994], ["As", 0.1263, 0.8765, 0.401], ["As", 0.3768, 0.6203, 0.3972], ["As", 0.6279, 0.3712, 0.391], ["As", 0.8737, 0.1345, 0.3896], ["As", 0.6259, 0.8816, 0.3958], ["As", 0.8857, 0.6303, 0.3949], ["Al", 0.0082, 0.2553, 0.3503], ["Ga", 0.2486, 0.0014, 0.3527], ["Al", 0.0086, 0.7541, 0.3515], ["Ga", 0.2477, 0.5003, 0.3521], ["Al", 0.4964, 0.2427, 0.3516], ["Ga", 0.7476, 0.0017, 0.3497], ["Al", 0.5019, 0.7497, 0.3523], ["Ga", 0.7534, 0.5048, 0.3506], ["As", 0.1246, 0.125, 0.307], ["As", 0.3754, 0.375, 0.307], ["As", 0.1246, 0.625, 0.307], ["As", 0.3754, 0.875, 0.307], ["As", 0.6246, 0.125, 0.307], ["As", 0.8754, 0.375, 0.307], ["As", 0.6246, 0.625, 0.307], ["As", 0.8754, 0.875, 0.307], ["Al", 0.0, 0.0, 0.2631], ["Ga", 0.25, 0.25, 0.2631], ["Al", 0.0, 0.5, 0.2631], ["Ga", 0.25, 0.75, 0.2631], ["Al", 0.5, 0.0, 0.2631], ["Ga", 0.75, 0.25, 0.2631], ["Al", 0.5, 0.5, 0.2631], ["Ga", 0.75, 0.75, 0.2631], ["As", 0.1246, 0.375, 0.2192], ["As", 0.3754, 0.125, 0.2192], ["As", 0.1246, 0.875, 0.2192], ["As", 0.3754, 0.625, 0.2192], ["As", 0.6246, 0.375, 0.2192], ["As", 0.8754, 0.125, 0.2192], ["As", 0.6246, 0.875, 0.2192], ["As", 0.8754, 0.625, 0.2192], ["Al", 0.0, 0.25, 0.1754], ["Ga", 0.25, 0.0, 0.1754], ["Al", 0.0, 0.75, 0.1754], ["Ga", 0.25, 0.5, 0.1754], ["Al", 0.5, 0.25, 0.1754], ["Ga", 0.75, 0.0, 0.1754], ["Al", 0.5, 0.75, 0.1754], ["Ga", 0.75, 0.5, 0.1754], ["As", 0.1246, 0.125, 0.1315], ["As", 0.3754, 0.375, 0.1315], ["As", 0.1246, 0.625, 0.1315], ["As", 0.3754, 0.875, 0.1315], ["As", 0.6246, 0.125, 0.1315], ["As", 0.8754, 0.375, 0.1315], ["As", 0.6246, 0.625, 0.1315], ["As", 0.8754, 0.875, 0.1315], ["Al", 0.9964, 0.0025, 0.0846], ["Ga", 0.2466, 0.2524, 0.0865], ["Al", 0.0032, 0.4985, 0.0863], ["Ga", 0.2431, 0.7553, 0.0881], ["Al", 0.4986, 0.0009, 0.0887], ["Ga", 0.7508, 0.2484, 0.0854], ["Al", 0.5007, 0.4982, 0.0886], ["Ga", 0.7522, 0.7483, 0.0876], ["As", 0.134, 0.3833, 0.0397], ["As", 0.3691, 0.1182, 0.0449], ["As", 0.1132, 0.869, 0.0396], ["As", 0.3761, 0.6291, 0.0492], ["As", 0.6106, 0.3678, 0.0426], ["As", 0.8823, 0.1332, 0.0369], ["As", 0.629, 0.8818, 0.0455], ["As", 0.869, 0.6168, 0.0425], ["Al", 0.9897, 0.2891, 0.9919], ["Ga", 0.2676, 0.9745, 0.0005], ["Al", 0.0113, 0.7147, 0.9968], ["Ga", 0.2488, 0.5373, 0.9978], ["Al", 0.4958, 0.2273, 0.9975], ["Ga", 0.7193, 0.0295, 0.0003], ["Al", 0.484, 0.7695, 0.0077], ["Ga", 0.761, 0.4648, 0.0018], ["O", 0.4086, 0.2515, 0.7397], ["Mg", 0.7908, 0.4039, 0.9132], ["Mg", 0.827, 0.5555, 0.5841], ["O", 0.8389, 0.4597, 0.6365], ["Mg", 0.5162, 0.0621, 0.7367], ["O", 0.282, 0.23, 0.8819], ["Mg", 0.5182, 0.7883, 0.6855], ["Mg", 0.0874, 0.997, 0.6084], ["Mg", 0.8223, 0.0093, 0.6976], ["O", 0.2295, 0.4102, 0.7874], ["O", 0.9741, 0.791, 0.5267], ["Mg", 0.273, 0.9778, 0.7993], ["Mg", 0.7559, 0.5323, 0.4806], ["Mg", 0.5187, 0.9772, 0.5403], ["O", 0.5302, 0.0735, 0.486], ["O", 0.5237, 0.8372, 0.6268], ["O", 0.2255, 0.7418, 0.5801], ["O", 0.7569, 0.97, 0.6428], ["Mg", 0.4474, 0.27, 0.8976], ["Mg", 0.0451, 0.3753, 0.9022], ["Mg", 0.1819, 0.5487, 0.8203], ["O", 0.3306, 0.6186, 0.842], ["Mg", 0.8172, 0.3086, 0.5307], ["O", 0.1627, 0.2242, 0.6939], ["O", 0.7489, 0.4647, 0.8509], ["O", 0.8263, 0.9976, 0.5469], ["Mg", 0.2746, 0.7964, 0.7384], ["Mg", 0.3778, 0.0014, 0.9026], ["Mg", 0.9336, 0.478, 0.7631], ["O", 0.0064, 0.1475, 0.6195], ["Mg", 0.7521, 0.0236, 0.7865], ["Mg", 0.9554, 0.3102, 0.6028], ["O", 0.8155, 0.614, 0.7542], ["O", 0.3286, 0.2626, 0.6002], ["O", 0.3401, 0.8025, 0.6788], ["Mg", 0.5756, 0.4445, 0.8427], ["O", 0.0929, 0.7684, 0.7286], ["Mg", 0.2029, 0.3197, 0.8363], ["O", 0.7497, 0.7016, 0.4837], ["Mg", 0.0047, 0.1547, 0.681], ["O", 0.3568, 0.4202, 0.682], ["O", 0.2491, 0.4861, 0.5529], ["O", 0.8181, 0.9072, 0.748], ["Mg", 0.8856, 0.5845, 0.8433], ["O", 0.8732, 0.7629, 0.8314], ["O", 0.4671, 0.0784, 0.6761], ["Mg", 0.7253, 0.0277, 0.4973], ["O", 0.3514, 0.8136, 0.794], ["O", 0.4373, 0.839, 0.8969], ["Mg", 0.703, 0.778, 0.745], ["Mg", 0.772, 0.2728, 0.7368], ["O", 0.7767, 0.2474, 0.5923], ["Mg", 0.2431, 0.2109, 0.9432], ["O", 0.1014, 0.379, 0.6273], ["O", 0.2424, 0.0345, 0.6315], ["Mg", 0.8116, 0.6388, 0.9307], ["O", 0.2367, 0.2486, 0.4999], ["O", 0.169, 0.5858, 0.6619], ["Mg", 0.5646, 0.4925, 0.6759], ["Mg", 0.1709, 0.5326, 0.6046], ["Mg", 0.4429, 0.2524, 0.6805], ["Mg", 0.6644, 0.1248, 0.9228], ["Mg", 0.1682, 0.1164, 0.8587], ["O", 0.0378, 0.2452, 0.8609], ["Mg", 0.9494, 0.9225, 0.8352], ["O", 0.6193, 0.1493, 0.981], ["O", 0.8783, 0.0858, 0.8228], ["O", 0.5882, 0.2681, 0.8336], ["O", 0.9401, 0.7494, 0.9501], ["Mg", 0.7648, 0.2927, 0.8346], ["O", 0.3408, 0.5624, 0.9496], ["O", 0.2473, 0.9675, 0.8623], ["O", 0.7303, 0.7608, 0.8995], ["O", 0.12, 0.0121, 0.5491], ["O", 0.0096, 0.57, 0.5821], ["O", 0.4897, 0.65, 0.5427], ["Mg", 0.1623, 0.3963, 0.6842], ["Mg", 0.0722, 0.4597, 0.5342], ["O", 0.077, 0.8914, 0.7997], ["Mg", 0.9749, 0.9626, 0.5215], ["Mg", 0.9695, 0.7435, 0.7796], ["Mg", 0.8328, 0.0797, 0.6003], ["O", 0.7822, 0.2337, 0.8955], ["O", 0.7, 0.5145, 0.9499], ["Mg", 0.3708, 0.0904, 0.5952], ["Mg", 0.3285, 0.3334, 0.5414], ["O", 0.3695, 0.8543, 0.9865], ["Mg", 0.0116, 0.8139, 0.6769], ["Mg", 0.5658, 0.733, 0.4934], ["Mg", 0.5251, 0.5377, 0.9445], ["Mg", 0.0825, 0.6271, 0.9173], ["O", 0.4681, 0.5772, 0.6316], ["Mg", 0.2484, 0.177, 0.746], ["Mg", 0.0474, 0.7403, 0.5787], ["O", 0.9335, 0.5281, 0.9024], ["O", 0.4396, 0.0458, 0.7932], ["O", 0.5344, 0.7065, 0.962], ["Mg", 0.3273, 0.515, 0.8904], ["Mg", 0.4119, 0.4114, 0.6203], ["O", 0.9905, 0.3086, 0.5419], ["Mg", 0.5129, 0.8797, 0.7909], ["O", 0.9794, 0.9738, 0.8943], ["Mg", 0.5371, 0.2803, 0.7769], ["Mg", 0.348, 0.743, 0.9389], ["O", 0.8563, 0.4014, 0.4562], ["Mg", 0.7466, 0.3214, 0.6538], ["O", 0.6468, 0.9459, 0.8262], ["O", 0.422, 0.3513, 0.4591], ["Mg", 0.5705, 0.4958, 0.5326], ["O", 0.1645, 0.1559, 0.7989], ["O", 0.4246, 0.8479, 0.4623], ["O", 0.5081, 0.3376, 0.5433], ["Mg", 0.9898, 0.5376, 0.6526], ["Mg", 0.5677, 0.6971, 0.5958], ["O", 0.5979, 0.7095, 0.7942], ["Mg", 0.5855, 0.9968, 0.636], ["O", 0.8694, 0.3702, 0.974], ["O", 0.5463, 0.0907, 0.5864], ["O", 0.5135, 0.1057, 0.8954], ["O", 0.994, 0.8564, 0.6177], ["Mg", 0.3344, 0.6135, 0.6751], ["O", 0.8362, 0.1946, 0.6886], ["Mg", 0.5991, 0.2515, 0.5874], ["Mg", 0.593, 0.8316, 0.9242], ["Mg", 0.7035, 0.7843, 0.8394], ["Mg", 0.1808, 0.2159, 0.63], ["Mg", 0.6497, 0.5555, 0.7599], ["Mg", 0.854, 0.8755, 0.9213], ["O", 0.196, 0.7541, 0.9059], ["Mg", 0.1323, 0.6037, 0.7244], ["O", 0.8742, 0.3203, 0.7834], ["Mg", 0.2318, 0.8849, 0.5364], ["Mg", 0.3579, 0.4319, 0.7486], ["Mg", 0.3148, 0.6443, 0.5391], ["O", 0.6351, 0.8796, 0.5153], ["O", 0.1661, 0.4701, 0.8767], ["O", 0.0154, 0.0803, 0.4783], ["Mg", 0.0581, 0.7071, 0.4857], ["O", 0.7262, 0.97, 0.9452], ["O", 0.5636, 0.3344, 0.6416], ["O", 0.041, 0.5415, 0.4826], ["O", 0.9966, 0.9881, 0.6943], ["O", 0.4853, 0.4431, 0.8933], ["O", 0.7219, 0.2166, 0.4879], ["O", 0.8921, 0.6907, 0.6662], ["O", 0.1147, 0.613, 0.9783], ["O", 0.5121, 0.4671, 0.7826], ["O", 0.0223, 0.4756, 0.7118], ["Mg", 0.0933, 0.1726, 0.5196], ["O", 0.0229, 0.5826, 0.8009], ["Mg", 0.5497, 0.0914, 0.8365], ["O", 0.4027, 0.2712, 0.9582], ["O", 0.8534, 0.9196, 0.458], ["Mg", 0.7873, 0.8075, 0.5335], ["Mg", 0.9931, 0.2044, 0.8026], ["Mg", 0.916, 0.1338, 0.8821], ["O", 0.5795, 0.5413, 0.4738], ["Mg", 0.3158, 0.9861, 0.6823], ["O", 0.3114, 0.6138, 0.739], ["O", 0.0795, 0.267, 0.949], ["Mg", 0.1393, 0.9151, 0.9096], ["O", 0.2465, 0.9887, 0.7368], ["Mg", 0.0776, 0.9442, 0.7441], ["Mg", 0.7912, 0.5755, 0.6937], ["O", 0.3693, 0.9399, 0.5632], ["O", 0.5649, 0.8912, 0.7313], ["Mg", 0.3468, 0.8341, 0.6133], ["Mg", 0.542, 0.2453, 0.4904], ["Mg", 0.8221, 0.8104, 0.6268], ["O", 0.2397, 0.0299, 0.9459], ["O", 0.7461, 0.4704, 0.5379], ["O", 0.6958, 0.4172, 0.7113], ["Mg", 0.3071, 0.7894, 0.8556], ["O", 0.6578, 0.1558, 0.7578], ["O", 0.6199, 0.6475, 0.7024], ["Mg", 0.4236, 0.645, 0.7921], ["O", 0.2263, 0.7447, 0.4943], ["O", 0.7447, 0.7104, 0.585]]}, "definitions": "The barrier for holes is the channel's valence edge less the insulator's, and that for electrons is the insulator's conduction edge less the channel's. By our own rule, the glass's valence edge passes over one filled level for every 20 anions, which in oxides usually puts it 0.2 to 0.7 eV under the highest, and with nitrogen can put it further. Its conduction edge passes over up to as many empty levels that are spread over fewer than ten atoms.", "run_times": ["r²SCAN and HSE06 on the channel's crystal in our DFT code (8 atoms): 41 s on 16 vCPUs (AMD EPYC).", "melt, quench and vibrations of the glass with PET-MAD, 6 runs (132 atoms): 2,167 to 2,276 s each on 4 vCPUs (AMD EPYC).", "r²SCAN relaxation of the glass in our DFT code, 6 runs (132 atoms): 111 to 925 s each on 16 vCPUs (AMD EPYC, Intel Xeon).", "levels of the glass in our DFT code, once with HSE06 and twice with dielectric-dependent PBE0, 6 runs (132 atoms): 323 to 548 s each on 16 vCPUs (AMD EPYC).", "melt and quench of the insulator on the channel with PET-MAD, 10 runs (266 atoms): 549 to 1,612 s each on 16 vCPUs (AMD EPYC, Intel Xeon).", "r²SCAN relaxation of the stack in our DFT code, 10 runs (266 atoms): 168 to 747 s each on 16 vCPUs (AMD EPYC, Intel Xeon)."]}